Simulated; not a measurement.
{"formula": "CaZn2P2", "space_group": "P-3m1", "property": "relaxed structure and ground state", "method": {"name": "rev-vdW-DF2", "program": "VASP 6.6.1", "in_general": "The crystal is relaxed with density functional theory in VASP, a plane-wave PAW code, using rev-vdW-DF2, a nonlocal van der Waals functional, with spin. DFT starts from a learned potential's guess (PET-MAD or PET-OMat) where that lies near the starting structure, and from the starting structure too where the guess goes far. A few collinear magnetic orders are tried wherever a moment survives, and the relaxation keeps the starting symmetry unless such an order lowers it. All this is at 0 K, for perfectly ordered crystals, without zero-point energy, spin–orbit coupling or a Hubbard U. VASP gives the energies, forces and stresses, and our own optimiser moves the atoms and the cell, with the stress corrected for the finite cutoff."}, "structure": {"cell": {"a": 4.019, "c": 6.774}, "sites": [["Ca", "1a", 0, 0, 0], ["Zn", "2d", "1/3", "2/3", 0.3659], ["P", "2d", "1/3", "2/3", 0.7402]], "relaxed_in": "rev-vdW-DF2", "starting_structure": "a measured one from the Crystallography Open Database", "before_relaxation": {"space_group": "P-3m1", "cell": {"a": 4.038, "c": 6.836}, "sites": [["Ca", "1a", 0, 0, 0], ["Zn", "2d", "1/3", "2/3", 0.3682], ["P", "2d", "1/3", "2/3", 0.7394]]}}, "values": {"volume_Å3_per_atom": 18.95, "density_g_per_cm3": 4.08, "formation_energy_eV_per_atom": -0.743, "band_gap_eV": 0.83, "least_direct_gap_eV": 0.97, "magnetic_order": "none"}, "measured": ["Measured at an unlisted temperature: a = 4.038 Å and c = 6.836 Å (Zeitschrift für Naturforschung B 32, 753, 1977; COD 7221217). The relaxed volume is 1.8% smaller. In the measured cell, the relaxed fractional coordinates put every atom within 0.02 Å of its measured place."], "notes_on_the_results": {"notes": ["Relaxed CaZn₂P₂: space group P-3m1, 5 atoms in the primitive cell, 18.95 Å³ per atom, 4.08 g/cm³", "Neighbours: Ca has 6 P at 2.91 Å [CaP₆ octahedron]. Zn has 4 P (3 at 2.43 and 1 at 2.54 Å) and 3 Zn at 2.95 Å [ZnP₄ tetrahedron]. P has 4 Zn (3 at 2.43 and 1 at 2.54 Å) and 3 Ca at 2.91 Å. The shortest Ca–Zn distance is 3.39 Å.", "Formation energy: −0.743 eV per atom, from fcc Ca (space group Fm-3m), hcp Zn (space group P6_3/mmc) and black P (space group Cmce; measured enthalpies usually start from red P or else from white P, which lies higher).", "Magnetism: no moments survive from a start with parallel spins.", "Band gap (rev-vdW-DF2): 0.83 eV, indirect, from Γ to M. The least direct gap is 0.97 eV, at Γ."]}, "run_times": {"this_calculation": ["VASP, rev-vdW-DF2 single point, 3 runs (5 atoms): from 21 s (75 k-points, spin-polarised, light settings) to 38 s (288 k-points) on 16 vCPUs, summing to 89 s.", "The learned potential PET-OMat, finite-difference Hessian to precondition DFT's relaxation (5 atoms): 8 s on 4 vCPUs (Intel Xeon).", "VASP, rev-vdW-DF2 relaxation (5 atoms, 144 k-points, 4 steps): 74 s on 16 vCPUs (Intel Xeon).", "VASP, rev-vdW-DF2 single point with band energies (5 atoms, 243 k-points, bands at 200 k-points): 58 s on 16 vCPUs (AMD EPYC).", "Together these used 59 vCPU-minutes."]}}